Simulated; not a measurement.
{"formula": "BaPtZn2", "space_group": "R-3m", "property": "orbital make-up of the electronic states", "method": {"name": "r²SCAN, with Löwdin's projections of the states", "program": "our DFT code", "known_error": "In our tests on 61 crystals, our DFT code and VASP agreed within 0.05 eV on a centre and 1 point on a share nine times in ten, but another choice of orbitals often changes a share by 10 to 60% of itself, and typically moves a centre by 0.1 eV, or by 0.3 for an early metal's d and 0.7 for a metal's p."}, "notes": ["Our DFT code projects the states on free atoms' orbitals, made orthogonal by Löwdin's method, and our own script averages over energy, so counts and shares are approximate.", "A shell's centre is the mean energy of the middle 80% of its filled states, over all its element's atoms, and its marks are the means around their 10% and 90% points. Its count includes its share of the bonds, so a formally empty shell has one too.", "In our tests against measurement (in arXiv:1505.05245 and arXiv:2007.11150), r²SCAN put the d states of Zn and Cd 1.6 to 3.2 eV too high.", "Energies are from the Fermi level, and states are counted down to −12 eV, or −17 for Ba 5p and Zn 3d. A shell may have gaps between its marks, so its centre is a mean and needn't be a level. Weight in a distant band can pull a mark far out, and the centre too.", "Densities of states are of both spins, and are converged to about 5%, except beside narrow peaks and in dips. Those at the Fermi level are averaged over about 0.1 eV, so beside a steep edge they take in its tail.", "The empty d shell of Ba is projected on for the shares, and not for the counts.", "The d shell of Ba is wide enough to take in part of the neighbours' states, so its weight at the Fermi level can be too high.", "These states are calculated without spin–orbit coupling, which would split Ba 5p and Pt 5d."], "caution": "Some of these results are doubtful; see the notes after them.", "values": {"filled_shells": {"Ba 5p": {"electrons_per_atom": 6.0, "centre_eV": -14.28, "lower_mark_eV": -14.5, "upper_mark_eV": -14.1}, "Pt 5d": {"electrons_per_atom": 9.4, "centre_eV": -3.16, "lower_mark_eV": -5.1, "upper_mark_eV": -2.2}, "Zn 3d": {"electrons_per_atom": 10.0, "centre_eV": -7.47, "lower_mark_eV": -7.9, "upper_mark_eV": -7.0}}, "states_at_the_fermi_level_per_eV_per_atom": 0.46, "mean_states_per_eV_per_atom_in_ranges_from_the_fermi_level": {"−1.5 to 0 eV": 0.39, "−0.3 to 0 eV": 0.39, "0 to 0.3 eV": 0.63, "0 to 1.5 eV": 0.64}, "shares_at_the_fermi_level_percent": {"Ba 5d": 46, "Pt 5d": 8, "Zn 3d": 1, "the rest": 45}, "states_at_the_fermi_level_per_eV_per_atom_of_its_element": {"Ba 5d": 0.84, "Pt 5d": 0.14, "Zn 3d": 0.01}}, "structure": {"cell": {"a": 4.398, "c": 17.067}, "sites": [["Ba", "3a", 0, 0, 0], ["Pt", "3b", 0, 0, 0.5], ["Zn", "6c", 0, 0, 0.1936]], "relaxed_in": "r²SCAN", "starting_structure": "a calculated one from the Alexandria database"}, "ground_state": {"method": "r²SCAN", "program": "our DFT code", "energy_above_hull_meV_per_atom": 13, "magnetic_order": "none"}, "notes_on_the_results": {"notes": ["Within 1.5 eV of the Fermi level the density of states, per eV and atom and averaged over about 0.1 eV, is highest (0.84) at +0.45 eV. It stays above half of that from −0.03 to +1.08 eV. Within 1.5 eV of the Fermi level it is lowest (0.32) at −0.45 eV.", "The rest of the states lies in shells that aren't named, such as most elements' outer s, or in no orbital, as between the atoms. At the Fermi level it is so large that the named shells are a poor description. Most metals' empty p shells aren't projected on, so their neighbours' counts and shares take in part of that weight.", "The remaining notes are on the crystal's structure and ground state.", "The crystal lies 13 meV per atom above another structure of this formula, one built by analogy with a form of BaPtCd₂, in space group Cmcm."]}, "run_times": {"this_property": ["Our DFT code, r²SCAN single point with density of states, 2 runs (4 atoms, 10×10×10 k-mesh, 18×18×18 k-mesh for the density of states): 13 to 30 s each on 16 vCPUs (Intel Xeon).", "Of these, the runs added for the analysis of the shells (methods run: r²SCAN) used 3.5 vCPU-minutes.", "Of these, the runs added for the analysis of the Fermi level (methods run: r²SCAN) used 8.0 vCPU-minutes.", "A calculation may also rest on runs that weren't added for it."]}}